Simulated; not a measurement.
{"formula": "Ho3Co2Zn4", "space_group": "C2/m", "property": "altermagnetism and spin splitting", "method": {"name": "r²SCAN", "program": "our DFT code", "known_error": "Its classing of a given order agreed with a second analysis for all 137 antiferromagnets in our tests, so it is as sure as the calculated order and structure."}, "notes": ["The class leaves out the moments of the 4f electrons that are held in the core, and so holds only while those have no order of their own.", "The remaining notes are on the crystal's structure and ground state.", "Ho is calculated as trivalent, with its 4f electrons held in the core, so their moment and levels are left out. Its PAW file is pslibrary's, regenerated with an added f projector that was set by agreement with VASP.", "r²SCAN puts the magnetic metals Cr, Fe and Co too low in energy beside many of their compounds, so one that has been made can seem unstable, most of all where that element is among its competing phases.", "r²SCAN can give a metal moments that are too large, or that the real one lacks, and can choose the wrong order."], "values": {"is_altermagnet_without_4f_moments": false, "largest_spin_moment_within_a_sphere_without_4f_moments_μB": 1.5}, "structure": {"cell": {"a": 10.551, "b": 4.136, "c": 8.332, "beta": 112.86}, "sites": [["Ho", "2a", 0, 0, 0], ["Ho", "4i", 0.3189, 0, 0.3492], ["Co", "4i", 0.3963, 0, 0.7315], ["Zn", "4i", 0.0407, 0, 0.3762], ["Zn", "4i", 0.2828, 0, 0.9438]], "relaxed_in": "r²SCAN", "starting_structure": "a calculated one from the Alexandria database"}, "ground_state": {"method": "r²SCAN", "program": "our DFT code", "energy_above_hull_meV_per_atom": 104, "magnetic_order_without_4f_moments": "antiferromagnetic"}, "notes_on_the_results": {"notes": ["In the calculated order, spins are opposed in 1/3 of the Co–Co pairs at 4.14 Å and in all at 4.41 Å. The real crystal's pattern can be another.", "It isn't an altermagnet, since an inversion takes one spin's atoms to the other's, which makes the two spins' bands the same at every k-point. None of the orders that were searched is one."]}}